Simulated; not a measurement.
{"formula": "Ni9InGa2", "space_group": "P4/mmm", "property": "magnetic ground state among collinear orders", "method": {"name": "r²SCAN", "program": "dft", "known_error": "On metals of V to Ni other than oxides and halides in our tests, it told rightly whether a magnet has a net moment or is an antiferromagnet in 82 of 96, made strong magnets' net moments 14% too large on average, and gave moments to 13 of 22 that have no magnetic order. Its competing phases and elements may have used any of our builds. Put on one zero, their energies agreed within 0.13 meV per atom in nine of ten, but about one magnetic run in fifty ended in another state."}, "notes": ["The moments are spins alone, and a site's is that within a sphere whose radius is about 0.4 of its atom's shortest bond.", "A label such as Ni1 counts that element's sites, in the structure's order.", "Moments that are too large can reverse the polarisation's sign, as they do in iron.", "In our tests r²SCAN made most magnetic metals' net moments too large, a few by over half. A weak moment can be several times too large, and even a large one may not be real."], "caution": "Some of these results are doubtful; see the notes after them.", "values": {"magnetic_order": "ferromagnetic", "kind_of_order_is_decided_in_this_method": true, "net_moment_μB_per_formula_unit": 2.78, "magnetisation_T": 0.23, "site_moments_μB": {"Ni1": 0.26, "Ni2": 0.38, "Ni3": 0.43, "Ni4": 0.36}, "spin_polarisation_at_fermi_level_percent": -62, "list_of_orders": [{"order": "parallel spins", "energy_meV_per_magnetic_atom": 0}, {"order": "spins opposed in all of the Ni3–Ni3 pairs at 3.46 Å (0.4 μB on only 2/3 of the Ni)", "energy_meV_per_magnetic_atom": 13.6}, {"order": "no moments", "energy_meV_per_magnetic_atom": 27}]}, "structure": {"cell": {"a": 3.603, "c": 10.728}, "sites": [["Ni", "1a", 0, 0, 0], ["Ni", "2e", 0, 0.5, 0.5], ["Ni", "2g", 0, 0, 0.3388], ["Ni", "4i", 0, 0.5, 0.1792], ["In", "1c", 0.5, 0.5, 0], ["Ga", "2h", 0.5, 0.5, 0.3386]], "relaxed_in": "r²SCAN", "starting_structure": "a calculated one from the Alexandria database"}, "ground_state": {"method": "r²SCAN", "program": "dft", "energy_above_hull_meV_per_atom": 28}, "notes_on_the_results": {"notes": ["By their coarse meshes of k-points, the list's energies can be several meV off.", "The polarisation is averaged over about 0.1 eV, and is negative since it favours the minority spin.", "This is the lowest state found from 19 collinear starts. The list's distances and energies, per Ni, are from rougher runs with fewer k-points, on the structure relaxed from parallel spins. With the two compared states relaxed and with the full k-points, the best other state lies 13.3 meV per Ni higher."]}}